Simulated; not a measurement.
{"formula": "Ca2LaAg4", "space_group": "Immm", "property": "Bader charges", "method": {"name": "r²SCAN, with Bader's analysis of the density", "program": "our DFT code", "known_error": "In our tests on over 100 crystals, our DFT code's and VASP's mean charges of an element differed by 0.01 e in the median, and by about 0.3 e at most, in perchlorates, where our DFT code's match a calculation with all the electrons."}, "notes": ["Sites are numbered by element in the order of the structure's list, and are given only where an element's atoms differ by 0.05 e or more.", "A Bader charge is not an oxidation state: in a salt it's usually smaller, and in an alloy it also counts how the atoms share the space.", "Our own script averages the atoms' charges, and gives any maximum of the density on a bond between two like atoms of a non-metal or metalloid to those atoms.", "Electrons between the atoms, as in an electride, count as an atom's unless the density has a maximum there."], "values": {"mean_charges_e": {"Ca": 1.33, "La": 1.52, "Ag": -1.05}, "charges_of_unlike_sites_e": {"Ag1": -1.25, "Ag2": -0.84}, "mean_basin_volumes_Å3": {"Ca": 16.3, "La": 24.6, "Ag": 31.4}}, "structure": {"cell": {"a": 3.937, "b": 4.653, "c": 19.947}, "sites": [["Ca", "4i", 0, 0, 0.3113], ["La", "2b", 0, 0.5, 0.5], ["Ag", "4i", 0, 0, 0.1456], ["Ag", "4j", 0.5, 0, 0.4317]], "relaxed_in": "r²SCAN", "starting_structure": "a calculated one from the Alexandria database"}, "ground_state": {"method": "r²SCAN", "program": "our DFT code", "energy_above_hull_meV_per_atom": 26, "magnetic_order": "none"}, "run_times": {"this_property": ["Our DFT code, r²SCAN single point with Bader charges (7 atoms, 480 k-points): 21 s on 4 vCPUs (AMD EPYC)."]}}